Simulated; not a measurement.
{"formula": "BaLaCuS3", "space_group": "Pnma", "property": "surface energy and band edges", "of": {"face": "(1 0 0)", "termination": "half a plane of Cu, with S at 0.32 Å, Ba at 0.80 Å, S at 1.60 Å, S at 2.29 Å, La at 2.75 Å, La at 3.00 Å, S at 3.47 Å, S at 4.16 Å, Ba at 4.96 Å, S at 5.44 Å and 2 Cu at 5.72 Å beneath it as cut"}, "method": {"name": "r²SCAN on a slab, with HSE06 for the band edges that are marked so", "program": "dft", "known_error": "In our tests on ten faces, ionisation energies were on average 0.4 eV off in HSE06 and 0.8 in r²SCAN, and up to 1.1 and 1.7 too low (MgO), and seven faces' affinities 0.3 and 0.4 eV off on average, and up to 0.9 and 1.2; the surface energy is untested."}, "notes": ["Those differ slightly, which adds to the error of any difference between the runs, and can by itself fail a check.", "The cut leaves half of one plane on each side, and a face that ends in a whole plane can have very different values.", "The cut breaks 8.0 Ba–S (3.25 Å), 4.0 Cu–S (2.32 Å) and 4.0 La–S (3.01 Å) bonds per nm², for the two new faces together.", "The slab is bare and stoichiometric. A learned potential (PET-OMat) chose its cut and starting positions, from which r²SCAN relaxed it, with its middle held. A reconstruction may have been missed.", "The remaining notes are on the crystal's structure and ground state.", "r²SCAN puts Cu's and Ag's filled d levels too high, so such a compound's gap is typically 0.6 to 1.1 eV too narrow, and can close."], "structure": {"cell": {"a": 11.365, "b": 4.244, "c": 11.833}, "sites": [["Ba", "4c", 0.183, 0.25, 0.0086], ["La", "4c", 0.011, 0.25, 0.6814], ["Cu", "4c", 0.2533, 0.25, 0.2918], ["S", "4c", 0.1124, 0.25, 0.4402], ["S", "4c", 0.2747, 0.25, 0.7055], ["S", "4c", 0.4483, 0.25, 0.3497]], "relaxed_in": "r²SCAN", "starting_structure": "a calculated one from the Materials Project", "slab": {"atoms": 48, "thickness_A": 22.7, "surface_cell": {"a": 4.24, "b": 11.83, "gamma": 90.0}}}, "values": {"surface_energy_J_per_m2": 0.58, "ionisation_energy_eV": 4.31, "electron_affinity_eV": 3.04, "ionisation_energy_hse06_eV": 4.85, "electron_affinity_hse06_eV": 2.93, "gap_at_face_eV": 1.28, "tensile_surface_stress_averaged_over_directions_N_per_m": 1.1, "outer_atoms_move_out_from_slab_middle_A": {"Cu": -0.47}}, "ground_state": {"method": "r²SCAN", "program": "dft", "energy_above_hull_meV_per_atom": 0, "magnetic_order": "none"}, "run_times": {"this_property": ["The learned potential PET-OMat, first guess at the structure, which DFT may not use (24 atoms): 8 s on 4 vCPUs (Intel Xeon).", "The learned potential PET-OMat, screening and relaxations of candidate slabs, 3 runs (at most 128 atoms): from 32 s (1 face) to 3.7 min (13 faces) on 16 vCPUs, summing to 4.9 min.", "r²SCAN relaxation in a fixed cell, 6 runs (cell with vacuum): from 20 s (24 atoms, 8 k-points, 5 steps) to 64 s (48 atoms, 12 k-points, 7 steps) on 16 vCPUs (AMD EPYC), summing to 4.0 min.", "r²SCAN single point, 5 runs (cell with vacuum): from 14 s (24 atoms, 21 k-points) to 52 s (72 atoms, 10 k-points) on 16 vCPUs (AMD EPYC), summing to 2.6 min.", "r²SCAN single point, 7 runs: from 26 s (24 atoms, 30 k-points) to 75 s (24 atoms, 10 k-points, cell with vacuum) on 4 vCPUs (AMD EPYC), summing to 4.3 min.", "r²SCAN single point with band energies, 3 runs (bands at 21 k-points, cell with vacuum): from 90 s (48 atoms, 21 k-points) to 2.8 min (48 atoms, 10 k-points) on 16 vCPUs, summing to 6.6 min.", "r²SCAN single point with band energies, 2 runs (24 atoms, bands at 1 k-point): 27 s (12 k-points) and 42 s (32 k-points) on 4 vCPUs (AMD EPYC).", "HSE06 single point (24 atoms, 32 k-points): 36 s on 32 vCPUs (AMD EPYC).", "HSE06 single point, 3 runs (cell with vacuum): from 9.2 min (24 atoms, 6 k-points) to 14 min (48 atoms, 3 k-points) on 16 vCPUs (AMD EPYC), summing to 37 min.", "Together these used 15 vCPU-hours.", "These runs were for 3 cuts of its faces together."]}}